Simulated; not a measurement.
{"what": "The passage of one Zn atom through monolayer h-BN with a 21.8° tilt boundary of pentagons and heptagons, with B–B bonds.", "series": ["Metals through monolayer h-BN with a 21.8° tilt boundary of pentagons and heptagons, with B–B bonds (the metal changes)", "Zn through openings in monolayer h-BN (the opening changes)"], "method": "Plane-wave PAW DFT in our DFT code, with a smooth cutoff about 510 eV, Gaussian smearing of 0.01 eV, a dipole correction and a search for lower electronic states at each minimum and top. Structures, and every value that names no other method, are from r²SCAN+rVV10 on Γ alone, at its own lattice constant. The values of HSE06+rVV10, rev-vdW-DF2, RPBE are single points at those structures, and not their own minima or saddles. HSE06's rVV10 has our DFT code's own fitted damping. RPBE has no dispersion. The periodic cell is neutral, with one guest, and the sheet free-standing, with no substrate, metal film or field. Energies are static, with no zero-point or thermal terms, and with collinear spin and no spin–orbit coupling.", "search": "The learned potential PET-MAD-S 1.6 proposed the structures: it dropped the atom on up to ten spots of each face (or of one, where they're alike) and put it at 16 random places in the sheet, all within 2.3 Å of the defect's middle, and relaxed 11 ways through, of which 1 had its minima relaxed in DFT. The minima and tops given here were then relaxed in r²SCAN+rVV10, with every atom free and the cell fixed, the tops by a climbing elastic band. The atom was also dropped into the widest channel in r²SCAN+rVV10 itself. The path is the lowest over all those hops, which may be joined through copies by symmetry. Hops that looked far lower than the highest weren't climbed. No path was tried on which the atom stays behind in place of one of the sheet's, so a lower route may exist.", "lab_check": "The barriers are unchecked, as we found no measured one for a metal's passage through a known opening. Against related measurements, mostly on supported sheets or bulk crystals, r²SCAN+rVV10 missed two of our marks. Taking a top under the free atom's energy plus 0.3 eV as passable, it gave 4 of 5 reported outcomes (3 of them inferred with DFT's help), but not the only one that was blocked, Au at bilayer silica. For K on graphene it gave a binding 46% (0.46 eV) stronger, and a height just over 7% lower, than those on graphite, against marks of 25% and 7%. It met our marks on 6 bond lengths in graphene's holes (1.2% off on average; 4 are EXAFS fits of N-doped carbon powders) and on adatoms' sites and magnetism (5 of 6 right, but not Co's site).", "known_errors": "The search can miss a lower path or minimum. A second one, with other random starts and twice the effort, moved 5 of 58 random cases' barriers by over 0.1 eV: one down by 0.4 eV (53%), and four up by 8 to 14%. Another learned potential led DFT to a barrier over 0.1 eV lower in 2 of 27 (by 4 to 5%), and to such a deeper minimum in 1 of 28 (by 7% of its binding). Cells about twice as large moved 10 barriers by 0.05 eV on average (1.5% of their mean, but 45% of the smallest), and their binding energies by up to 7%, though the cases that depend most on the k-mesh weren't among them. In 4 cases VASP, on the same structures, differed by up to 0.02 eV in the barrier (at most 8%) and up to 0.13 eV in the binding energy (29% of that one).", "definitions": "A minimum counts if the guest has pulled none of the sheet's atoms from its place and lies within 3.1 Å of the defect's axis, or else only where no other was found. A landing is the lowest such one that an atom dropped from that side relaxed into, which can lie within the sheet, or at which the proposed paths stopped at over 0.5 Å from the middle on that side, if the way from there has the same top. A barrier is the path's top over that landing, so it leaves out the energy to get away again afterwards. The binding energy is the free atom's and the empty sheet's, less that of the deepest minimum that counts, which needn't lie on the path. A height is over the sheet's middle plane, as that lies about the atom. The solid metal is hcp Zn.", "empty_sheet": {"cell": "B48N48", "unstrained_lattice_constant_A": 2.499, "faces_are_alike": false, "widest_straight_channel_radius_to_the_nuclei_A": 1.59, "buckling_A": 2.13, "cell_moment_muB": {"r²SCAN+rVV10": 0.0, "HSE06+rVV10": 0.0, "rev-vdW-DF2": 0.0, "RPBE": 0.0}, "highest_filled_and_lowest_empty_level_from_the_upper_vacuum_eV": {"r²SCAN+rVV10": [-5.38, -2.05], "HSE06+rVV10": [-5.95, -1.81]}, "about": "The cell holds two opposed boundaries, 9.7 Å apart, and its sides were relaxed before the guest came. The second has the other element's like bonds, and the levels can be its."}, "free_atom_moment_muB": {"r²SCAN+rVV10": 0.0, "HSE06+rVV10": 0.0, "rev-vdW-DF2": 0.0, "RPBE": 0.0}, "energies": {"barrier_from_above_eV": {"r²SCAN+rVV10": 4.84, "HSE06+rVV10": 5.14, "rev-vdW-DF2": 5.1, "RPBE": 5.02}, "barrier_from_below_eV": {"r²SCAN+rVV10": 4.82, "HSE06+rVV10": 5.14, "rev-vdW-DF2": 5.11, "RPBE": 5.0}, "binding_energy_eV": {"r²SCAN+rVV10": 0.22, "HSE06+rVV10": 0.18, "rev-vdW-DF2": 0.15, "RPBE": -0.1}, "top_over_the_free_atom_eV": {"r²SCAN+rVV10": 4.63, "HSE06+rVV10": 4.96, "rev-vdW-DF2": 4.95, "RPBE": 5.13}, "deepest_minimum_over_the_solid_metal_eV": {"r²SCAN+rVV10": 1.47}, "top_over_the_solid_metal_eV": {"r²SCAN+rVV10": 6.31}, "deepest_minimum_over_an_adatom_on_the_perfect_sheet_eV": {"r²SCAN+rVV10": -0.07, "HSE06+rVV10": -0.03, "rev-vdW-DF2": -0.03, "RPBE": 0.0}, "top_over_an_adatom_on_the_perfect_sheet_eV": {"r²SCAN+rVV10": 4.77, "HSE06+rVV10": 5.1, "rev-vdW-DF2": 5.07, "RPBE": 5.03}}, "agreement": {"barrier_from_above": "The 4 functionals span 0.30 eV (6% of r²SCAN+rVV10's value), and agree on the sign.", "binding_energy": "The 4 functionals span 0.32 eV (145% of r²SCAN+rVV10's value), and differ in sign.", "top_over_the_free_atom": "The 4 functionals span 0.50 eV (11% of r²SCAN+rVV10's value), and agree on the sign."}, "rates": {"about": "log₁₀ of the passages a second of an atom at the upper landing, by Arrhenius's law with an assumed, and not calculated, attempt frequency of 10¹³ per second. It leaves out getting away on the far side, and the atom's leaving by easier ways.", "at_100_C": {"r²SCAN+rVV10": -52.4, "HSE06+rVV10": -56.4, "rev-vdW-DF2": -55.9, "RPBE": -54.8, "spread_in_decades": 4.1}, "at_400_C": {"r²SCAN+rVV10": -23.2, "HSE06+rVV10": -25.5, "rev-vdW-DF2": -25.2, "RPBE": -24.6, "spread_in_decades": 2.2}}, "landing_from_above": {"height_A": 2.78, "nearest_neighbours_A": {"B": [2.78, 2.78]}, "guest_hirshfeld_moment_muB": 0.0, "guest_bader_charge_e": 0.07, "largest_move_of_a_sheet_atom_A": 0.07, "cell_moment_muB": {"r²SCAN+rVV10": 0.0, "HSE06+rVV10": 0.0, "rev-vdW-DF2": 0.0, "RPBE": 0.0}, "highest_filled_and_lowest_empty_level_from_the_upper_vacuum_eV": {"r²SCAN+rVV10": [-5.44, -2.36], "HSE06+rVV10": [-5.78, -2.12]}}, "landing_from_below": {"height_A": -3.06, "nearest_neighbours_A": {"B": [3.38, 3.4, 3.52]}, "guest_hirshfeld_moment_muB": 0.0, "guest_bader_charge_e": 0.03, "largest_move_of_a_sheet_atom_A": 0.02, "cell_moment_muB": {"r²SCAN+rVV10": 0.0, "HSE06+rVV10": 0.0, "rev-vdW-DF2": 0.0, "RPBE": 0.0}, "highest_filled_and_lowest_empty_level_from_the_upper_vacuum_eV": {"r²SCAN+rVV10": [-5.38, -2.15], "HSE06+rVV10": [-5.95, -1.91]}}, "top_of_the_path": {"height_A": 0.39, "nearest_neighbours_A": {"N": [1.8], "B": [1.86]}, "guest_hirshfeld_moment_muB": 0.0, "guest_bader_charge_e": 0.66, "sheet_bonds_opened": ["B–N from 1.52 to 3.41 Å"], "largest_move_of_a_sheet_atom_A": 1.5, "cell_moment_muB": {"r²SCAN+rVV10": 0.0, "HSE06+rVV10": 0.0, "rev-vdW-DF2": 0.0, "RPBE": 0.0}, "highest_filled_and_lowest_empty_level_from_the_upper_vacuum_eV": {"r²SCAN+rVV10": [-4.67, -2.8], "HSE06+rVV10": [-5.23, -2.57]}, "energy_of_bending_the_sheet_alone_eV": 6.93}, "path": {"about": "From above to below, in r²SCAN+rVV10. Energies count from the landing from above, and the images' include the smearing's entropy.", "steps": [{"minimum_eV": 0.0, "height_A": 2.78, "nearest_neighbours_A": {"B": [2.78, 2.78]}}, {"hop": "climbed", "top_eV": 4.84, "images_height_A": [2.78, 2.87, 2.3, 0.39, -1.63, -2.87, -3.27, -3.21, -3.06], "images_eV": [0.0, 0.13, 2.18, 4.84, 3.32, 0.48, 0.14, 0.07, 0.03], "images_cell_moment_muB": [0, 0, 0, 0, 0, 0, 0, 0, 0]}, {"minimum_eV": 0.03, "height_A": -3.06, "nearest_neighbours_A": {"B": [3.38, 3.4, 3.52]}}], "crosses_this_far_from_the_axis_A": 0.8}, "structures": {"about": "Cartesian positions in Å, from r²SCAN+rVV10, of the guest and of 24 of the sheet's atoms about its way.", "cell": [[13.252, 0.0, 0.0], [0.0, 19.331, 0.0], [0.0, 0.0, 14.0]], "empty": ["N 2.84 1.18 1.08", "B 0.93 -3.14 0.40", "B 1.44 0.83 1.02", "B 1.44 -0.83 1.02", "N 0.45 -1.79 0.70", "B 3.67 0.00 1.03", "N 2.84 -1.18 1.08", "N 2.35 -3.44 0.35", "B 3.33 -2.42 0.64", "B -0.96 -1.41 0.66", "N -3.78 -1.18 1.08", "B -3.30 -2.42 0.64", "N -1.87 -2.55 0.48", "B -2.95 0.00 1.03", "N -1.51 0.00 0.80", "N -3.78 1.18 1.08", "B -3.30 2.42 0.64", "N 0.00 -4.20 0.11", "B -1.41 -3.88 0.17", "N -1.87 2.55 0.48", "B -1.41 3.88 0.17", "N 0.45 1.79 0.70", "B -0.96 1.41 0.66", "B 0.93 3.14 0.40"], "landing_from_above": ["Zn 0.76 -0.05 3.61", "N 2.85 1.17 1.12", "B 0.93 -3.14 0.34", "B 1.44 0.82 1.06", "B 1.44 -0.84 1.03", "N 0.45 -1.79 0.66", "B 3.68 -0.01 1.04", "N 2.84 -1.18 1.07", "N 2.35 -3.43 0.30", "B 3.33 -2.42 0.60", "B -0.96 -1.41 0.63", "N -3.78 -1.18 1.07", "B -3.30 -2.42 0.60", "N -1.87 -2.54 0.43", "B -2.95 -0.01 1.04", "N -1.51 0.00 0.80", "N -3.78 1.17 1.12", "B -3.30 2.42 0.69", "N 0.00 -4.19 0.04", "B -1.41 -3.88 0.11", "N -1.87 2.55 0.51", "B -1.41 3.89 0.22", "N 0.45 1.79 0.72", "B -0.96 1.40 0.68", "B 0.93 3.14 0.44"], "landing_from_below": ["Zn 2.23 -0.04 -2.16", "N 2.84 1.18 1.11", "B 0.93 -3.14 0.39", "B 1.45 0.83 1.03", "B 1.45 -0.83 1.03", "N 0.45 -1.79 0.70", "B 3.68 0.00 1.04", "N 2.84 -1.18 1.10", "N 2.35 -3.44 0.34", "B 3.33 -2.42 0.64", "B -0.96 -1.41 0.66", "N -3.78 -1.18 1.08", "B -3.30 -2.42 0.63", "N -1.87 -2.55 0.47", "B -2.95 0.00 1.03", "N -1.51 0.00 0.80", "N -3.78 1.18 1.09", "B -3.30 2.42 0.64", "N 0.00 -4.19 0.10", "B -1.41 -3.88 0.16", "N -1.87 2.55 0.48", "B -1.41 3.88 0.17", "N 0.45 1.79 0.71", "B -0.96 1.40 0.67", "B 0.93 3.14 0.40"], "top_of_the_path": ["Zn -0.63 -0.41 1.05", "N 2.75 1.06 0.99", "B 1.05 -3.16 -0.81", "B 1.33 0.79 0.99", "B 1.42 -0.87 0.07", "N 0.58 -1.81 -0.64", "B 3.63 -0.03 0.57", "N 2.83 -1.13 0.12", "N 2.46 -3.42 -0.68", "B 3.38 -2.37 -0.27", "B -0.83 -1.62 -0.35", "N -3.62 -1.17 0.96", "B -3.19 -2.35 0.20", "N -1.84 -2.60 -0.39", "B -2.98 0.09 1.61", "N -1.70 0.45 2.21", "N -3.91 1.20 1.52", "B -3.40 2.52 1.40", "N 0.05 -4.20 -0.90", "B -1.38 -3.93 -0.70", "N -1.98 2.80 1.49", "B -1.47 4.06 1.04", "N 0.38 1.84 1.39", "B -1.11 1.70 1.78", "B 0.89 3.21 1.12"]}, "run_times": ["relaxation with r²SCAN+rVV10 in our DFT code (2 atoms): 4 s on 8 vCPUs (AMD EPYC).", "starting structures, relaxed by the learned potential PET-MAD-S 1.6 (96 atoms): 117 s on 4 vCPUs (AMD EPYC).", "relaxation with r²SCAN+rVV10 in our DFT code (96 atoms): 33 s on 16 vCPUs (AMD EPYC).", "r²SCAN+rVV10 relaxations in our DFT code, with searches for lower electronic states, 13 runs (96 to 97 atoms): 25 to 270 s each on 16 vCPUs (AMD EPYC, Intel Xeon).", "a search for resting places and paths, by the learned potential PET-MAD-S 1.6 (97 atoms): 741 s on 8 vCPUs (Intel Xeon).", "r²SCAN+rVV10 climbing elastic band in our DFT code, with a search for lower electronic states at its top (97 atoms): 256 s on 16 vCPUs (AMD EPYC).", "single points in our DFT code, with searches for lower electronic states, by r²SCAN+rVV10, rev-vdW-DF2, RPBE, 5 runs (1 to 97 atoms): 21 to 234 s each on 16 vCPUs (AMD EPYC, Intel Xeon).", "HSE06+rVV10 single point in our DFT code, started from r²SCAN+rVV10's, with searches for lower electronic states, 5 runs (1 to 97 atoms): 18 to 26 s each on one H200.", "single points in our DFT code, with searches for lower electronic states, by r²SCAN+rVV10 (96 atoms): 447 s on 16 vCPUs (Intel Xeon).", "r²SCAN+rVV10 relaxation of the solid metal in our DFT code (2 atoms): 8 s on 8 vCPUs (AMD EPYC)."]}